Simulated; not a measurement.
{"formula": "TiNiPdZn", "space_group": "I-4m2", "property": "electric field gradients and quadrupole couplings", "method": {"name": "r²SCAN", "program": "our DFT code", "known_error": "In our tests on 74 crystals, 83 quadrupole couplings of various elements lay typically 10% from the measured ones, and within 25% four times in five, though small ones can be far off."}, "notes": ["The gradients are for atoms at rest. Vzz is the tensor's principal value of largest size. A coupling is the size of eQVzz/h, for the isotope's tabulated quadrupole moment Q (Stone, IAEA, INDC(NDS)-0833, 2021).", "The gradient at Pd is what is left of large parts that cancel. In our repeats of gradients over 0.3 × 10²¹ V/m² that passed our other checks, our DFT code's and VASP's sizes differed by over a quarter at 3 of 36 sites of Pd and 12 of 55 of Pt.", "The gradient at Ni is less sure than the known error says. In our repeats of gradients over 0.3 × 10²¹ V/m² that passed our other checks, our DFT code's and VASP's sizes differed by over a quarter at 17 of 48 sites of Ni and 12 of 44 of Ir, against 4% of all others."], "caution": "Some of these results are doubtful; see the notes after them.", "structure": {"cell": {"a": 3.845, "c": 7.262}, "sites": [["Ti", "2a", 0, 0, 0], ["Ni", "2c", 0, 0.5, 0.25], ["Pd", "2d", 0, 0.5, 0.75], ["Zn", "2b", 0, 0, 0.5]], "relaxed_in": "r²SCAN", "starting_structure": "a calculated one from the Alexandria database"}, "values": {"sites": {"Ti": {"Vzz_1e21_V_per_m2": 0.67, "asymmetry": 0.0, "isotope": "49Ti", "quadrupole_coupling_size_MHz": 4.02, "highest_NQR_line_MHz": 0.861}, "Ni": {"Vzz_1e21_V_per_m2": -2.98, "asymmetry": 0.0, "isotope": "61Ni", "quadrupole_coupling_size_MHz": 11.7, "highest_NQR_line_MHz": 5.84}, "Pd": {"Vzz_1e21_V_per_m2": -3.45, "asymmetry": 0.0, "isotope": "105Pd", "quadrupole_coupling_size_MHz": 55.1, "highest_NQR_line_MHz": 16.5}, "Zn": {"Vzz_1e21_V_per_m2": -0.27, "asymmetry": 0.0, "Vzz_axis": "along c", "isotope": "67Zn", "quadrupole_coupling_size_MHz": 0.807, "highest_NQR_line_MHz": 0.242}}}, "ground_state": {"method": "r²SCAN", "program": "our DFT code", "energy_above_hull_meV_per_atom": 29, "magnetic_order": "none"}, "notes_on_the_results": {"notes": ["At Ti, Ni and Pd, a coarser mesh of k-points may change the gradient by up to a quarter, or by 0.04 × 10²¹ V/m² where it is small."]}, "run_times": {"this_property": ["Our DFT code, r²SCAN single point with electric field gradients (4 atoms, 21,296 k-points): 39 s on 16 vCPUs (AMD EPYC).", "Our DFT code, r²SCAN single point with electric field gradients (4 atoms, 7,776 k-points): 56 s on 4 vCPUs (AMD EPYC).", "Together these used 14 vCPU-minutes."]}}